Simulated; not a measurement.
{"series": "Ions by the loss of Me from RuMeₙ, in the gas", "what_changes": "the number of Me ligands, n", "about": "These values are gathered from the members' own records, and the series may have further members that aren't given here. A pair of members is compared in the methods that have both. The methods disagree on it if two put it in opposite orders, each by more than any stated margin, and it's otherwise too close to tell if one is within that margin. Signs are counted likewise. A percentage is null where the mean size is within the margin. Agreement between methods doesn't show that they're right.", "quantities": [{"quantity": "the threshold at 0 K of dissociative attachment, with the electron on what is lost, in eV", "methods_and_checks": ["A threshold is the least energy that an electron has to bring for the parts at rest, with no barrier or resonance calculated, and a negative one means that the step gives out energy. Single points in PySCF, in a triple-zeta basis with diffuse functions (quadruple zeta for CCSD(T)), on ωB97X-D3(BJ) structures, with a shared spin–orbit shift and, unless the value is vertical, zero-point energy. A member may never have been made. Each ion has the lowest form that any start reached. Other isomers weren't searched for, and may lie lower. Thresholds of attachment aren't checked against measurements."], "members": [{"member": "e⁻ + RuMe → Ru + CH3⁻", "note": "One determinant may give only part of the spin–orbit lowering of the free Ru, so thresholds that produce it may be too high.", "ωB97M-V": 2.29, "PBE0-D3(BJ)": 2.3, "r²SCAN-D4": 2.36, "B2GP-PLYP-D3(BJ)": 2.27, "CCSD(T)": 2.18}, {"member": "e⁻ + RuMe2 → RuMe + CH3⁻", "ωB97M-V": 2.25, "PBE0-D3(BJ)": 2.36, "r²SCAN-D4": 2.43, "B2GP-PLYP-D3(BJ)": 2.34, "CCSD(T)": 2.27}, {"member": "e⁻ + RuMe3 → RuMe2 + CH3⁻", "ωB97M-V": 2.35, "PBE0-D3(BJ)": 2.48, "r²SCAN-D4": 2.56, "B2GP-PLYP-D3(BJ)": 2.52, "CCSD(T)": 2.44}, {"member": "e⁻ + RuMe4 → RuMe3 + CH3⁻", "ωB97M-V": 2.51, "PBE0-D3(BJ)": 2.66, "r²SCAN-D4": 2.74, "B2GP-PLYP-D3(BJ)": 2.76, "CCSD(T)": 2.63}], "agreement": {"margin": 0.05, "all methods": {"on_each_member's_sign": {"agree": 4, "disagree": 0}, "on_each_pair's_order": {"agree": 5, "disagree": 0, "too_close_to_tell": 1}}, "PBE0-D3(BJ) against ωB97M-V": {"on_each_member's_sign": {"agree": 4, "disagree": 0}, "on_each_pair's_order": {"agree": 5, "disagree": 0, "too_close_to_tell": 1}, "mean_difference": 0.1, "mean_absolute_difference_as_percent_of_the_mean_size": 4.3, "mean_absolute_difference_in_changes_between_members_as_percent_of_their_mean_size": 52.4}, "r²SCAN-D4 against ωB97M-V": {"on_each_member's_sign": {"agree": 4, "disagree": 0}, "on_each_pair's_order": {"agree": 5, "disagree": 0, "too_close_to_tell": 1}, "mean_difference": 0.173, "mean_absolute_difference_as_percent_of_the_mean_size": 7.3, "mean_absolute_difference_in_changes_between_members_as_percent_of_their_mean_size": 60.7}, "B2GP-PLYP-D3(BJ) against ωB97M-V": {"on_each_member's_sign": {"agree": 4, "disagree": 0}, "on_each_pair's_order": {"agree": 5, "disagree": 0, "too_close_to_tell": 1}, "mean_difference": 0.122, "mean_absolute_difference_as_percent_of_the_mean_size": 5.6, "mean_absolute_difference_in_changes_between_members_as_percent_of_their_mean_size": 106.0}, "CCSD(T) against ωB97M-V": {"on_each_member's_sign": {"agree": 4, "disagree": 0}, "on_each_pair's_order": {"agree": 5, "disagree": 0, "too_close_to_tell": 1}, "mean_difference": 0.03, "mean_absolute_difference_as_percent_of_the_mean_size": 3.6, "mean_absolute_difference_in_changes_between_members_as_percent_of_their_mean_size": 90.5}}}, {"quantity": "the threshold at 0 K of dissociative ionisation, in eV", "methods_and_checks": ["A threshold is the least energy that an electron has to bring for the parts at rest, with no barrier or resonance calculated, and a negative one means that the step gives out energy. Single points in PySCF, in a triple-zeta basis with diffuse functions (quadruple zeta for CCSD(T)), on ωB97X-D3(BJ) structures, with a shared spin–orbit shift and, unless the value is vertical, zero-point energy. A member may never have been made. Each ion has the lowest form that any start reached. Other isomers weren't searched for, and may lie lower. The check that follows covers only the members that are marked as within it. On 16 measured thresholds of dissociative ionisation (of halomethanes, three hydrides and three carbonyls), ωB97M-V is off by a mean of 0.25 eV (2.1%), which passes the limit of 3% that was set beforehand, as do its trends."], "members": [{"member": "e⁻ + RuMe → Ru⁺ + CH3 + 2 e⁻", "note": "One determinant may give only part of the spin–orbit lowering of the free Ru⁺, so thresholds that produce it may be too high.", "ωB97M-V": 9.23, "PBE0-D3(BJ)": 9.54, "r²SCAN-D4": 9.74, "B2GP-PLYP-D3(BJ)": 9.37, "CCSD(T)": 9.44}, {"member": "e⁻ + RuMe2 → RuMe⁺ + CH3 + 2 e⁻", "note": "The triplet of RuMe⁺ lies too close to its quintet to be sure of its spin.", "ωB97M-V": 9.81, "PBE0-D3(BJ)": 9.74, "r²SCAN-D4": 9.76, "B2GP-PLYP-D3(BJ)": 9.73, "CCSD(T)": 9.75}, {"member": "e⁻ + RuMe3 → RuMe2⁺ + CH3 + 2 e⁻", "ωB97M-V": 9.79, "PBE0-D3(BJ)": 9.67, "r²SCAN-D4": 9.62, "B2GP-PLYP-D3(BJ)": 9.77, "CCSD(T)": 9.8}, {"member": "e⁻ + RuMe4 → RuMe3⁺ + CH3 + 2 e⁻", "ωB97M-V": 9.97, "PBE0-D3(BJ)": 9.85, "r²SCAN-D4": 9.8, "B2GP-PLYP-D3(BJ)": 10.03, "CCSD(T)": 10.05}], "agreement": {"margin": 0.05, "all methods": {"on_each_member's_sign": {"agree": 4, "disagree": 0}, "on_each_pair's_order": {"agree": 2, "disagree": 1, "too_close_to_tell": 3}}, "PBE0-D3(BJ) against ωB97M-V": {"on_each_member's_sign": {"agree": 4, "disagree": 0}, "on_each_pair's_order": {"agree": 5, "disagree": 0, "too_close_to_tell": 1}, "mean_difference": 0.0, "mean_absolute_difference_as_percent_of_the_mean_size": 1.6, "mean_absolute_difference_in_changes_between_members_as_percent_of_their_mean_size": 59.8}, "r²SCAN-D4 against ωB97M-V": {"on_each_member's_sign": {"agree": 4, "disagree": 0}, "on_each_pair's_order": {"agree": 2, "disagree": 1, "too_close_to_tell": 3}, "mean_difference": 0.03, "mean_absolute_difference_as_percent_of_the_mean_size": 2.3, "mean_absolute_difference_in_changes_between_members_as_percent_of_their_mean_size": 96.4}, "B2GP-PLYP-D3(BJ) against ωB97M-V": {"on_each_member's_sign": {"agree": 4, "disagree": 0}, "on_each_pair's_order": {"agree": 5, "disagree": 0, "too_close_to_tell": 1}, "mean_difference": 0.025, "mean_absolute_difference_as_percent_of_the_mean_size": 0.8, "mean_absolute_difference_in_changes_between_members_as_percent_of_their_mean_size": 33.0}, "CCSD(T) against ωB97M-V": {"on_each_member's_sign": {"agree": 4, "disagree": 0}, "on_each_pair's_order": {"agree": 5, "disagree": 0, "too_close_to_tell": 1}, "mean_difference": 0.06, "mean_absolute_difference_as_percent_of_the_mean_size": 0.9, "mean_absolute_difference_in_changes_between_members_as_percent_of_their_mean_size": 39.3}}}, {"quantity": "the threshold at 0 K of dissociative attachment, with the electron on what remains, in eV", "methods_and_checks": ["A threshold is the least energy that an electron has to bring for the parts at rest, with no barrier or resonance calculated, and a negative one means that the step gives out energy. Single points in PySCF, in a triple-zeta basis with diffuse functions (quadruple zeta for CCSD(T)), on ωB97X-D3(BJ) structures, with a shared spin–orbit shift and, unless the value is vertical, zero-point energy. A member may never have been made. Each ion has the lowest form that any start reached. Other isomers weren't searched for, and may lie lower. Thresholds of attachment aren't checked against measurements."], "members": [{"member": "e⁻ + RuMe → Ru⁻ + CH3", "note": "One determinant may give only part of the spin–orbit lowering of the free Ru⁻, so thresholds that produce it may be too high.", "ωB97M-V": 1.4, "PBE0-D3(BJ)": 1.45, "r²SCAN-D4": 1.39, "B2GP-PLYP-D3(BJ)": 1.36, "CCSD(T)": 1.2}, {"member": "e⁻ + RuMe2 → RuMe⁻ + CH3", "note": "In ωB97M-V, RuMe⁻ is a mixture of spins (⟨S²⟩ is 2.24, against 2.00 for a pure triplet), and no energy is corrected for that.", "ωB97M-V": 1.61, "PBE0-D3(BJ)": 1.64, "r²SCAN-D4": 1.53, "B2GP-PLYP-D3(BJ)": 1.7, "CCSD(T)": 1.49}, {"member": "e⁻ + RuMe3 → RuMe2⁻ + CH3", "note": "The methods disagree on the spin of RuMe2⁻: the doublet is lower in r²SCAN-D4, by up to 0.07 eV. The relaxed RuMe2⁻ is taken as the quartet in every method.", "ωB97M-V": 1.36, "PBE0-D3(BJ)": 1.6, "r²SCAN-D4": 1.69, "B2GP-PLYP-D3(BJ)": 1.5, "CCSD(T)": 1.36}, {"member": "e⁻ + RuMe4 → RuMe3⁻ + CH3", "ωB97M-V": 1.68, "PBE0-D3(BJ)": 1.83, "r²SCAN-D4": 1.8, "B2GP-PLYP-D3(BJ)": 1.81, "CCSD(T)": 1.67}], "agreement": {"margin": 0.05, "all methods": {"on_each_member's_sign": {"agree": 4, "disagree": 0}, "on_each_pair's_order": {"agree": 4, "disagree": 1, "too_close_to_tell": 1}}, "PBE0-D3(BJ) against ωB97M-V": {"on_each_member's_sign": {"agree": 4, "disagree": 0}, "on_each_pair's_order": {"agree": 4, "disagree": 0, "too_close_to_tell": 2}, "mean_difference": 0.117, "mean_absolute_difference_as_percent_of_the_mean_size": 7.8, "mean_absolute_difference_in_changes_between_members_as_percent_of_their_mean_size": 62.4}, "r²SCAN-D4 against ωB97M-V": {"on_each_member's_sign": {"agree": 4, "disagree": 0}, "on_each_pair's_order": {"agree": 4, "disagree": 1, "too_close_to_tell": 1}, "mean_difference": 0.09, "mean_absolute_difference_as_percent_of_the_mean_size": 8.9, "mean_absolute_difference_in_changes_between_members_as_percent_of_their_mean_size": 116.2}, "B2GP-PLYP-D3(BJ) against ωB97M-V": {"on_each_member's_sign": {"agree": 4, "disagree": 0}, "on_each_pair's_order": {"agree": 5, "disagree": 0, "too_close_to_tell": 1}, "mean_difference": 0.08, "mean_absolute_difference_as_percent_of_the_mean_size": 6.6, "mean_absolute_difference_in_changes_between_members_as_percent_of_their_mean_size": 49.6}, "CCSD(T) against ωB97M-V": {"on_each_member's_sign": {"agree": 4, "disagree": 0}, "on_each_pair's_order": {"agree": 5, "disagree": 0, "too_close_to_tell": 1}, "mean_difference": -0.0825, "mean_absolute_difference_as_percent_of_the_mean_size": 5.5, "mean_absolute_difference_in_changes_between_members_as_percent_of_their_mean_size": 60.7}}}]}